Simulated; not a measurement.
{"formula": "Co2Ni6Ir", "space_group": "C2/m", "property": "Bader charges", "method": {"name": "r²SCAN, with Bader's analysis of the density", "program": "our DFT code", "known_error": "In our tests on over 100 crystals, our DFT code's and VASP's mean charges of an element differed by 0.01 e in the median, and by about 0.3 e at most, in perchlorates, where our DFT code's match a calculation with all the electrons."}, "notes": ["Sites are numbered by element in the order of the structure's list, and are given only where an element's atoms differ by 0.05 e or more.", "A Bader charge is not an oxidation state: in a salt it's usually smaller, and in an alloy it also counts how the atoms share the space.", "Our own script averages the atoms' charges, and gives any maximum of the density on a bond between two like atoms of a non-metal or metalloid to those atoms.", "Electrons between the atoms, as in an electride, count as an atom's unless the density has a maximum there.", "The values leave out spin–orbit coupling.", "The remaining notes are on the crystal's structure and ground state.", "r²SCAN puts the magnetic metals Cr, Fe and Co too low in energy beside many of their compounds, so one that has been made can seem unstable, most of all where that element is among its competing phases.", "The magnetic orders were compared without spin–orbit coupling, which is strong on Ir, and can change which is lowest.", "r²SCAN can give a metal moments that are too large, or that the real one lacks, and can choose the wrong order."], "values": {"mean_charges_e": {"Co": 0.3, "Ni": 0.01, "Ir": -0.62}, "charges_of_unlike_sites_e": {"Ni1": -0.01, "Ni2": 0.07, "Ni3": -0.04}, "mean_basin_volumes_Å3": {"Co": 10.1, "Ni": 10.6, "Ir": 16.1}}, "structure": {"cell": {"a": 8.009, "b": 3.515, "c": 7.549, "beta": 109.84}, "sites": [["Co", "4i", 0.3301, 0, 0.7691], ["Ni", "4i", 0.0006, 0, 0.663], ["Ni", "4i", 0.3337, 0, 0.1149], ["Ni", "4i", 0.3331, 0, 0.4476], ["Ir", "2a", 0, 0, 0]], "relaxed_in": "r²SCAN", "starting_structure": "a calculated one from the Alexandria database"}, "ground_state": {"method": "r²SCAN", "program": "our DFT code", "energy_above_hull_meV_per_atom": 22, "magnetic_order": "ferromagnetic"}, "run_times": {"this_property": ["Our DFT code, r²SCAN single point with Bader charges (9 atoms, 980 k-points, spin-polarised): 83 s on 16 vCPUs (AMD EPYC)."]}}